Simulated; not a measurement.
{"series": "A molecule breaks one of a surface atom's bonds (the etchant: H₂O; the proton's relay: none; the surface: α-quartz SiO₂(10-10) with 7.6 vicinal silanols per nm²; the site: 1; the bond: to *O (a back bond); the atom's bonds to the solid: 3)", "what_changes": "the atom's end groups", "about": "These values are gathered from the members' own records, and the series may have further members that aren't given here. A pair of members is compared in the methods that have both. The methods disagree on it if two put it in opposite orders, each by more than any stated margin, and it's otherwise too close to tell if one is within that margin. Signs are counted likewise. A percentage is null where the mean size is within the margin. Agreement between methods doesn't show that they're right.", "quantities": [{"quantity": "the barrier from the lowest earlier minimum on the surface to the saddle, in eV", "methods_and_checks": ["Plane-wave PAW DFT on slabs in VASP 6.6.1, with no zero-point terms. A learned potential proposed the structures, r²SCAN+rVV10 converged them, and any other method is a single point on those. Where 17 saddles from the same search were set against experiments, mostly for small molecules on silicon and metals, r²SCAN+rVV10's energy from the gas was off by 0.38 eV on average (70% of their mean size), and too low in 16. Against seven measured activation energies of eliminations from silanes, halodisilanes and germanes in the gas, r²SCAN+rVV10 with zero-point terms was off by 0.18 eV on average (8%), and missed our mark on the changes between like reactions (0.28 eV off, or about 100% of their mean size). On those molecules ωB97M-V (7%) and CCSD(T) (5%) met our marks. The highest step of one atom's removal didn't predict the measured activation energies of eight whole etches of Si and SiO₂, and missed our mark. Three of those, all by halogens or their atoms, had a stage for which no path to a stable product was found, and the other five were off by 0.8 eV on average (about 80%). These checks, and any counts of repeated searches, are from calculations in our DFT code, another code. The quickest 26 of 28 steps that were searched afresh in both codes had the same sort of outcome, though in one a search found only a part of the path. Their r²SCAN+rVV10 barriers and other energies differed by a mean 0.018 eV (under 2%), and by at most 0.05 eV but for two reaction energies (0.13 and 0.28 eV), whose searches probably found different products. The other 2 weren't compared. RPBE has no dispersion term, so can put a state that dispersion binds, as it does a large adsorbed molecule, far too high. The methods' agreement is therefore also counted without it. A value “on a cluster” is a hybrid's on the slab, corrected to the named method on a cluster that is cut from it, and so isn't independent of that hybrid's."], "agreement": {"margin": 0.03, "all methods but CCSD(T) on a cluster and RPBE and ωB97M-V on a cluster": {"on_each_pair's_order": {"agree": 1, "disagree": 0}}, "all methods": {"on_each_pair's_order": {"agree": 1, "disagree": 0}}, "HSE06-D3(BJ) against r²SCAN+rVV10": {"on_each_pair's_order": {"agree": 1, "disagree": 0}, "mean_difference": 0.095, "mean_absolute_difference_as_percent_of_the_mean_size": 5.3}, "rev-vdW-DF2 against r²SCAN+rVV10": {"on_each_pair's_order": {"agree": 1, "disagree": 0}, "mean_difference": -0.065, "mean_absolute_difference_as_percent_of_the_mean_size": 3.6}, "CCSD(T) on a cluster against r²SCAN+rVV10": {"on_each_pair's_order": {"agree": 1, "disagree": 0}, "mean_difference": 0.24, "mean_absolute_difference_as_percent_of_the_mean_size": 13.3}, "RPBE against r²SCAN+rVV10": {"on_each_pair's_order": {"agree": 1, "disagree": 0}, "mean_difference": 0.245, "mean_absolute_difference_as_percent_of_the_mean_size": 13.6}, "ωB97M-V on a cluster against r²SCAN+rVV10": {"on_each_pair's_order": {"agree": 1, "disagree": 0}, "mean_difference": 0.125, "mean_absolute_difference_as_percent_of_the_mean_size": 6.9}}}, {"quantity": "the largest rise on the whole way from the reactants to the products, any desorption included, in eV", "methods_and_checks": ["Plane-wave PAW DFT on slabs in VASP 6.6.1, with no zero-point terms. A learned potential proposed the structures, r²SCAN+rVV10 converged them, and any other method is a single point on those. Where 17 saddles from the same search were set against experiments, mostly for small molecules on silicon and metals, r²SCAN+rVV10's energy from the gas was off by 0.38 eV on average (70% of their mean size), and too low in 16. Against seven measured activation energies of eliminations from silanes, halodisilanes and germanes in the gas, r²SCAN+rVV10 with zero-point terms was off by 0.18 eV on average (8%), and missed our mark on the changes between like reactions (0.28 eV off, or about 100% of their mean size). On those molecules ωB97M-V (7%) and CCSD(T) (5%) met our marks. The highest step of one atom's removal didn't predict the measured activation energies of eight whole etches of Si and SiO₂, and missed our mark. Three of those, all by halogens or their atoms, had a stage for which no path to a stable product was found, and the other five were off by 0.8 eV on average (about 80%). These checks, and any counts of repeated searches, are from calculations in our DFT code, another code. The quickest 26 of 28 steps that were searched afresh in both codes had the same sort of outcome, though in one a search found only a part of the path. Their r²SCAN+rVV10 barriers and other energies differed by a mean 0.018 eV (under 2%), and by at most 0.05 eV but for two reaction energies (0.13 and 0.28 eV), whose searches probably found different products. The other 2 weren't compared. RPBE has no dispersion term, so can put a state that dispersion binds, as it does a large adsorbed molecule, far too high. The methods' agreement is therefore also counted without it. A value “on a cluster” is a hybrid's on the slab, corrected to the named method on a cluster that is cut from it, and so isn't independent of that hybrid's."], "agreement": {"margin": 0.03, "all methods but CCSD(T) on a cluster and RPBE and ωB97M-V on a cluster": {"on_each_pair's_order": {"agree": 1, "disagree": 0}}, "all methods": {"on_each_pair's_order": {"agree": 1, "disagree": 0}}, "HSE06-D3(BJ) against r²SCAN+rVV10": {"on_each_pair's_order": {"agree": 1, "disagree": 0}, "mean_difference": 0.095, "mean_absolute_difference_as_percent_of_the_mean_size": 5.3}, "rev-vdW-DF2 against r²SCAN+rVV10": {"on_each_pair's_order": {"agree": 1, "disagree": 0}, "mean_difference": -0.065, "mean_absolute_difference_as_percent_of_the_mean_size": 3.6}, "CCSD(T) on a cluster against r²SCAN+rVV10": {"on_each_pair's_order": {"agree": 1, "disagree": 0}, "mean_difference": 0.24, "mean_absolute_difference_as_percent_of_the_mean_size": 13.3}, "RPBE against r²SCAN+rVV10": {"on_each_pair's_order": {"agree": 1, "disagree": 0}, "mean_difference": 0.245, "mean_absolute_difference_as_percent_of_the_mean_size": 13.6}, "ωB97M-V on a cluster against r²SCAN+rVV10": {"on_each_pair's_order": {"agree": 1, "disagree": 0}, "mean_difference": 0.125, "mean_absolute_difference_as_percent_of_the_mean_size": 6.9}}}, {"quantity": "the saddle's energy from the gas, in eV", "methods_and_checks": ["Plane-wave PAW DFT on slabs in VASP 6.6.1, with no zero-point terms. A learned potential proposed the structures, r²SCAN+rVV10 converged them, and any other method is a single point on those. Where 17 saddles from the same search were set against experiments, mostly for small molecules on silicon and metals, r²SCAN+rVV10's energy from the gas was off by 0.38 eV on average (70% of their mean size), and too low in 16. Against seven measured activation energies of eliminations from silanes, halodisilanes and germanes in the gas, r²SCAN+rVV10 with zero-point terms was off by 0.18 eV on average (8%), and missed our mark on the changes between like reactions (0.28 eV off, or about 100% of their mean size). On those molecules ωB97M-V (7%) and CCSD(T) (5%) met our marks. The highest step of one atom's removal didn't predict the measured activation energies of eight whole etches of Si and SiO₂, and missed our mark. Three of those, all by halogens or their atoms, had a stage for which no path to a stable product was found, and the other five were off by 0.8 eV on average (about 80%). These checks, and any counts of repeated searches, are from calculations in our DFT code, another code. The quickest 26 of 28 steps that were searched afresh in both codes had the same sort of outcome, though in one a search found only a part of the path. Their r²SCAN+rVV10 barriers and other energies differed by a mean 0.018 eV (under 2%), and by at most 0.05 eV but for two reaction energies (0.13 and 0.28 eV), whose searches probably found different products. The other 2 weren't compared. RPBE has no dispersion term, so can put a state that dispersion binds, as it does a large adsorbed molecule, far too high. The methods' agreement is therefore also counted without it. A value “on a cluster” is a hybrid's on the slab, corrected to the named method on a cluster that is cut from it, and so isn't independent of that hybrid's."], "agreement": {"margin": 0.03, "all methods but CCSD(T) on a cluster and RPBE and ωB97M-V on a cluster": {"on_each_pair's_order": {"agree": 1, "disagree": 0}}, "all methods": {"on_each_pair's_order": {"agree": 1, "disagree": 0}}, "HSE06-D3(BJ) against r²SCAN+rVV10": {"on_each_pair's_order": {"agree": 1, "disagree": 0}, "mean_difference": 0.15, "mean_absolute_difference_as_percent_of_the_mean_size": 14.3}, "rev-vdW-DF2 against r²SCAN+rVV10": {"on_each_pair's_order": {"agree": 1, "disagree": 0}, "mean_difference": 0.005, "mean_absolute_difference_as_percent_of_the_mean_size": 1.4}, "CCSD(T) on a cluster against r²SCAN+rVV10": {"on_each_pair's_order": {"agree": 1, "disagree": 0}, "mean_difference": 0.3, "mean_absolute_difference_as_percent_of_the_mean_size": 28.6}, "RPBE against r²SCAN+rVV10": {"on_each_pair's_order": {"agree": 1, "disagree": 0}, "mean_difference": 0.685, "mean_absolute_difference_as_percent_of_the_mean_size": 65.2}, "ωB97M-V on a cluster against r²SCAN+rVV10": {"on_each_pair's_order": {"agree": 1, "disagree": 0}, "mean_difference": 0.195, "mean_absolute_difference_as_percent_of_the_mean_size": 18.6}}}, {"quantity": "the adsorption energy, in eV", "methods_and_checks": ["Plane-wave PAW DFT on slabs in VASP 6.6.1, with no zero-point terms. A learned potential proposed the structures, r²SCAN+rVV10 converged them, and any other method is a single point on those. Where 17 saddles from the same search were set against experiments, mostly for small molecules on silicon and metals, r²SCAN+rVV10's energy from the gas was off by 0.38 eV on average (70% of their mean size), and too low in 16. Against seven measured activation energies of eliminations from silanes, halodisilanes and germanes in the gas, r²SCAN+rVV10 with zero-point terms was off by 0.18 eV on average (8%), and missed our mark on the changes between like reactions (0.28 eV off, or about 100% of their mean size). On those molecules ωB97M-V (7%) and CCSD(T) (5%) met our marks. The highest step of one atom's removal didn't predict the measured activation energies of eight whole etches of Si and SiO₂, and missed our mark. Three of those, all by halogens or their atoms, had a stage for which no path to a stable product was found, and the other five were off by 0.8 eV on average (about 80%). These checks, and any counts of repeated searches, are from calculations in our DFT code, another code. The quickest 26 of 28 steps that were searched afresh in both codes had the same sort of outcome, though in one a search found only a part of the path. Their r²SCAN+rVV10 barriers and other energies differed by a mean 0.018 eV (under 2%), and by at most 0.05 eV but for two reaction energies (0.13 and 0.28 eV), whose searches probably found different products. The other 2 weren't compared. RPBE has no dispersion term, so can put a state that dispersion binds, as it does a large adsorbed molecule, far too high. The methods' agreement is therefore also counted without it. A value “on a cluster” is a hybrid's on the slab, corrected to the named method on a cluster that is cut from it, and so isn't independent of that hybrid's."], "agreement": {"margin": 0.03, "all methods but CCSD(T) on a cluster and RPBE and ωB97M-V on a cluster": {"on_each_pair's_order": {"agree": 1, "disagree": 0}}, "all methods": {"on_each_pair's_order": {"agree": 1, "disagree": 0}}, "HSE06-D3(BJ) against r²SCAN+rVV10": {"on_each_pair's_order": {"agree": 1, "disagree": 0}, "mean_difference": 0.055, "mean_absolute_difference_as_percent_of_the_mean_size": 7.3}, "rev-vdW-DF2 against r²SCAN+rVV10": {"on_each_pair's_order": {"agree": 1, "disagree": 0}, "mean_difference": 0.065, "mean_absolute_difference_as_percent_of_the_mean_size": 8.6}, "CCSD(T) on a cluster against r²SCAN+rVV10": {"on_each_pair's_order": {"agree": 1, "disagree": 0}, "mean_difference": 0.065, "mean_absolute_difference_as_percent_of_the_mean_size": 8.6}, "RPBE against r²SCAN+rVV10": {"on_each_pair's_order": {"agree": 1, "disagree": 0}, "mean_difference": 0.44, "mean_absolute_difference_as_percent_of_the_mean_size": 58.3}, "ωB97M-V on a cluster against r²SCAN+rVV10": {"on_each_pair's_order": {"agree": 1, "disagree": 0}, "mean_difference": 0.065, "mean_absolute_difference_as_percent_of_the_mean_size": 8.6}}}, {"quantity": "the reaction energy, in eV"}]}